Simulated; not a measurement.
{"property": "capture of carriers at a defect's level", "host": "β-Si₃N₄", "formula": "Si3N4", "space_group": "P6_3/m", "defect": "B on a site of Si next to C on a site of N", "symbol": "B_Si–C_N", "level": "(-1/-2)", "lies_on": "site 2 of N's 2 kinds (3 Si at a mean 1.74 Å in the crystal)", "series": ["Capture at the levels of B_Si–C_N in β-Si₃N₄", "Capture at the (-1/-2) level of B_Si in β-Si₃N₄, alone and with a neighbouring defect", "Capture at the (-1/-2) level of C_N in β-Si₃N₄, alone and with a neighbouring defect"], "method": "Every value is calculated by DFT, and not measured, in our plane-wave PAW DFT code. Each is under its method's name: the screened hybrid HSE06; DD-r²SCAN, which is r²SCAN with a share of 1/ε∞ = 0.248 of unscreened exact exchange; the middle-range hybrid HISS; or plain r²SCAN, whose gap is too narrow. The cell has 168 sites, on r²SCAN's lattice, with one mean-value k-point and smooth cutoffs centred on 480 eV (HSE06 and HISS) and 510 eV (DD-r²SCAN and r²SCAN). Each charge's start came from a search of many sites, shapes and spins in r²SCAN and HSE06, on an earlier build. HSE06 relaxed those starts. To find two states that a downhill path joins, one charge's structure is then given the other charge and relaxed. Each method relaxed both states at those spins, and followed each along the line through the minima, with closed shells kept unpolarised. Lower electronic states were searched for at both minima's structures, and not at the other points. The points take a looser SCF tolerance than the default, which moved a test's energy by under 0.2 meV. Where the carrier leaves its orbital on the defect, the difference of the two curves is extended as a straight line. Levels have Kumagai and Oba's correction (Phys. Rev. B 89, 195205), and count from that method's own band edges. The ions beyond the cell are added, as a second vibration that a point charge displaces, to the relaxation energies, Huang–Rhys factors, light, barriers and cross-sections. Cross-sections follow Alkauskas, Yan and Van de Walle (Phys. Rev. B 90, 075202), on each method's anharmonic curves. All take HSE06's electron–phonon coupling with the bands within 26 meV of the edge, uncorrected for the cell's charge, and a point charge's Sommerfeld factor at HSE06's harmonic mean mass. That analysis is by our own code. There is no spin–orbit coupling, dispersion term, vibrational entropy or narrowing of the gap by vibrations.", "lab_check": {"result": "This kind missed most of the marks that were set before it was compared with measurements. Only its levels passed. The figures are HSE06's, mostly for Si, Ge and GaN, and no gate oxide or silicon nitride was checked.", "levels": "Passed in HSE06 and DD-r²SCAN, and missed in the other two. 55 of 57 were found, and missed by 0.13 eV on average (10% of the gap), and by up to 0.67. DD-r²SCAN's missed by 0.13, HISS's by 0.18 and r²SCAN's by 0.28. Differences within a host missed by 0.14 eV, which is 90% of their mean size, though those over 0.2 eV had the right sign in 93% of pairs. The only three in oxides (Ga₂O₃ and ZnO) were all about 0.4 eV too shallow (34 to 71% of their depth). HSE06's gaps of GaN and AlN are 8% too narrow, and the other hybrids' 5 to 16% too wide. Oxides' gaps may be further off.", "relaxation_energies": "Missed. 20 were too large by 0.17 eV on average (53% of the measured mean), as an offset and not a factor, and the other hybrids' were larger still. In GaN about 0.07 eV of that comes from how the measured ones are defined. Changes within a host were good to 28%, and those over 0.1 eV had the right sign in 96% of pairs. Ten phonon energies were 37% too low, largely as they leave out the ions beyond the cell.", "light": "Missed. All 16 energies were too low, by 0.45 eV on average (17%; DD-r²SCAN's missed by 12% and HISS's by 11%) and by up to 1.3 in ZnO, though changes over 0.2 eV within a host all had the right sign. Ten widths in GaN were within 11% on average, but their order was unreliable.", "cross_sections": "Missed badly. 30 of 44 got a value. The 16 that release under three times their relaxation energy were off by a median factor of 10, and by up to 10⁵. The other 14 were off by a median factor of about 6,000, and by up to 10¹⁰ or more, nearly all too low, as were all 7 at attractive centres.", "barriers": "Missed. The cross-sections' own had a value for only 11, which missed by 0.02 eV on average, or as much as their size. Of the 16 classical barriers on the curves, 8 were under 0.1 eV, and the rest were 0.12 to 2.3 eV. So a high barrier or a small cross-section here doesn't show that the real capture is slow."}, "known_error": "A random sample, of 69 levels of 25 defects, was repeated in HSE06 in a cell about twice as large, at one k-point. In gaps over 2 eV the levels moved by 0.3% of the gap on average, the relaxation energies by 1.5% of their mean and the barriers by 5% of theirs. In narrower gaps those were 1.3%, 7% and 27%, the last mostly in a few cases. Cross-sections typically moved under twofold, but at worst by over 10⁵ (in Ge). By the later, fuller set of those repeats, about one in nine distances between the minima, and one in seven Huang–Rhys factors, moved by 10% or more. Searching 26 crossings in all coordinates changed their barriers by about 20% of their mean, and lowered 5 by over 0.1 eV. In a small cell, VASP's HSE06 repeated 172 sums of the two relaxation energies to 0.3% of their mean in the wider gaps, and to 0.5% in the narrower. In one more it ended in another electronic state, and was 55% higher. A barrier that rests on an extended curve is rough. Searching 61 defects again, with three times the random moves, found a lower state at 7 of their 183 stable charges (4%).", "definitions": "Q is the mass-weighted distance along the straight line from the higher charge's minimum (x = 0) to the lower's (x = 1). A charge's relaxation energy is its energy at the other's structure above its own minimum. Its phonon energy is from the cell's curvature along Q about that minimum, and its Huang–Rhys factor counts the phonons in its relaxation. A barrier on the curves is the least classical energy at which the two states meet, with the carrier at its band's edge. Tunnelling or a crossing off the line can make a real activation energy far lower, and a repulsive centre's field adds to it. Marcus's is (released − λ)²/4λ, for the mean relaxation energy λ, where the two are within twofold. A capture is inverted if it releases more than the final charge's relaxation energy. Light's energies are vertical ones, between the level and that band's edge. They're given where they lie in the gap and both charges keep the carrier on the defect, and don't show that it glows. A width is at half height, for a Gaussian. It takes one vibration along the line for all those in the cell, and so is narrower than they would give wherever soft and stiff ones both take part. A cross-section is for direct capture by many phonons alone, into one final structure, and is the coefficient over √(3kT/m), with the density-of-states mass. It leaves out capture through excited or hydrogen-like states, other vibrations, Auger capture and light, so a real one can be far larger. The carrier is taken to be in its band, though many oxides trap holes by themselves. A host's atom between the sites, with an empty site beside it, has sometimes just swung aside by about 1 Å, with its bonds whole. A small v is a vacancy.", "notes_with_values_in_HSE06_unless_they_name_another_method": ["Some of these results are doubtful; see the notes after them."], "band_gap_eV": {"HSE06": 5.77, "DD-r²SCAN": 6.95, "HISS": 6.62, "r²SCAN": 4.99}, "level_above_valence_band_eV": {"HSE06": 3.08, "DD-r²SCAN": 3.76, "HISS": 3.72, "r²SCAN": 2.51}, "distance_between_the_minima_u½Å": {"HSE06": 0.99, "DD-r²SCAN": 0.92, "HISS": 0.93, "r²SCAN": 0.93}, "longest_move_of_an_atom_Å": {"HSE06": 0.08, "DD-r²SCAN": 0.08, "HISS": 0.08, "r²SCAN": 0.08}, "part_of_each_relaxation_energy_from_ions_beyond_the_cell_eV": 0.21, "states": [{"charge": -1, "net_spin_μB": 1, "structure_in_HSE06": "One C lies on a 3-fold site of N, with 1 B at 1.63 Å and 2 Si at 1.82 Å. One B lies on a 4-fold site of Si, with 3 N at 1.59 to 1.64 Å and 1 C at 1.63 Å. Those two atoms are 1.63 Å apart.", "relaxation_energy_eV": {"HSE06": 0.81, "DD-r²SCAN": 0.83, "HISS": 0.85, "r²SCAN": 0.76}, "phonon_energy_meV": {"HSE06": 71, "DD-r²SCAN": 77, "HISS": 78, "r²SCAN": 73}, "Huang_Rhys_factor": {"HSE06": 10.0, "DD-r²SCAN": 9.6, "HISS": 9.8, "r²SCAN": 9.1}}, {"charge": -2, "net_spin_μB": 0, "structure_in_HSE06": "One C lies on a 3-fold site of N, with 1 B at 1.59 Å and 2 Si at 1.75 Å. One B lies on a 4-fold site of Si, with 1 C at 1.59 Å and 3 N at 1.61 to 1.66 Å. Those two atoms are 1.59 Å apart.", "relaxation_energy_eV": {"HSE06": 0.79, "DD-r²SCAN": 0.81, "HISS": 0.83, "r²SCAN": 0.75}, "phonon_energy_meV": {"HSE06": 71, "DD-r²SCAN": 78, "HISS": 79, "r²SCAN": 74}, "Huang_Rhys_factor": {"HSE06": 9.7, "DD-r²SCAN": 9.3, "HISS": 9.5, "r²SCAN": 8.9}}], "electron_capture": {"reaction": "B_Si–C_N(-1) + e⁻ → B_Si–C_N(-2)", "centre": "repulsive", "energy_released_eV": {"HSE06": 2.69, "DD-r²SCAN": 3.19, "HISS": 2.9, "r²SCAN": 2.48}, "Marcus's_barrier_eV": {"HSE06": 1.12, "DD-r²SCAN": 1.72, "HISS": 1.27, "r²SCAN": 0.98}, "emitted_light_eV": {"HSE06": 1.9, "DD-r²SCAN": 2.38, "HISS": 2.07, "r²SCAN": 1.72}, "its_width_at_0_K_eV": {"HSE06": 0.6, "DD-r²SCAN": 0.63, "HISS": 0.64, "r²SCAN": 0.6}, "absorbed_light_that_frees_the_carrier_eV": {"HSE06": 3.5, "DD-r²SCAN": 4.02, "HISS": 3.75, "r²SCAN": 3.23}, "doubts_on_the_cross_section": "In HSE06 the capture releases over three times its relaxation energy, where one vibration gives far too little, and other routes usually take over.", "direct_multiphonon_cross_section_at_300_K_cm²": {"HSE06": "under 1e-24", "DD-r²SCAN": "under 1e-24", "HISS": "under 1e-24", "r²SCAN": 2.4e-24}, "in_HSE06": {"coupling_eV_per_u½Å": 0.016, "coupling_taken_at": "B_Si–C_N(-2)", "Sommerfeld_factor_at_300_K": 0.0019}}, "hole_capture": {"reaction": "B_Si–C_N(-2) + h⁺ → B_Si–C_N(-1)", "centre": "attractive", "energy_released_eV": {"HSE06": 3.08, "DD-r²SCAN": 3.76, "HISS": 3.72, "r²SCAN": 2.51}, "barrier_rests_on_an_extended_curve_in": "HSE06, DD-r²SCAN, HISS and r²SCAN", "barrier_on_the_curves_eV": {"DD-r²SCAN": "over 2.5", "HISS": "over 2.5"}, "Marcus's_barrier_eV": {"HSE06": 1.63, "DD-r²SCAN": "over 2.5", "HISS": 2.49, "r²SCAN": 1.02}, "emitted_light_eV": {"HSE06": 2.27, "DD-r²SCAN": 2.93, "HISS": 2.88, "r²SCAN": 1.75}, "its_width_at_0_K_eV": {"HSE06": 0.63, "DD-r²SCAN": 0.65, "HISS": 0.66, "r²SCAN": 0.61}, "absorbed_light_that_frees_the_carrier_eV": {"HSE06": 3.86, "DD-r²SCAN": 4.57, "HISS": 4.55, "r²SCAN": 3.27}, "doubts_on_the_cross_section": "In HSE06 the capture releases over three times its relaxation energy, where one vibration gives far too little, and other routes usually take over. An attractive centre often captures much faster through its hydrogen-like states.", "direct_multiphonon_cross_section_at_300_K_cm²": {"HSE06": 1.2e-21, "DD-r²SCAN": "under 1e-24", "HISS": 1e-24, "r²SCAN": 4.8e-19}, "in_HSE06": {"coupling_eV_per_u½Å": 0.052, "coupling_taken_at": "B_Si–C_N(-1)", "Sommerfeld_factor_at_300_K": 41.0, "coefficient_at_300_K_cm³_per_s": 1.4e-14, "cross_section_cm²": {"150 K": 1.2e-21, "450 K": 2.8e-21}, "its_activation_energy_near_300_K_eV": 0.03}}, "agreement_between_methods": {"the_level_lies": {"in the gap's upper half": "HSE06, DD-r²SCAN, HISS and r²SCAN"}, "the_lower_barrier_on_the_curves_is": {"the electron's": "HSE06, DD-r²SCAN, HISS and r²SCAN"}, "the_electron's_capture_is": {"inverted": "HSE06, DD-r²SCAN, HISS and r²SCAN"}, "the_hole's_capture_is": {"inverted": "HSE06, DD-r²SCAN, HISS and r²SCAN"}, "range_of_λ_among_the_hybrids_as_percent_of_its_mean": 5}, "atoms_in_HSE06": {"orbital_that_takes_the_carrier": "By Löwdin's projections at x = 0.5 and one k-point, which can make like atoms differ, it has 68% on C1 (mostly p), and 1% on the half of the atoms that is furthest from the defect.", "bonds_and_near_distances_that_change_most_Å_from_-1_to_-2": ["Si1–C1 1.821 → 1.751", "Si2–C1 1.821 → 1.751", "Si3–N6 1.762 → 1.815", "C1–B1 1.634 → 1.592", "Si1–N5 1.752 → 1.785", "Si2–N4 1.752 → 1.786"], "columns": "atom | place at x = 0, in Å from the defect's middle | move to x = 1, in Å | moments at x = 0 and 1, in μB | Bader charges likewise", "nearest_atoms": ["C1 | -0.67 -0.47 0.00 | 0.05 -0.06 0.00 | 0.60 0.00 | -2.18 -2.76", "B1 | 0.67 0.47 0.00 | -0.03 -0.01 0.00 | 0.03 0.00 | 2.18 2.17", "N1 | 1.94 -0.48 0.00 | 0.02 0.02 0.00 | 0.02 0.00 | -2.32 -2.33", "N2 | 0.62 1.38 -1.36 | 0.03 0.01 -0.01 | 0.02 0.00 | -2.31 -2.32", "N3 | 0.62 1.38 1.36 | 0.03 0.01 0.01 | 0.02 0.00 | -2.31 -2.32", "Si1 | -1.58 -1.03 -1.48 | 0.04 0.02 0.07 | 0.07 0.00 | 3.12 3.09", "Si2 | -1.58 -1.03 1.48 | 0.04 0.02 -0.07 | 0.07 0.00 | 3.12 3.09", "Si3 | 1.75 -2.19 0.00 | -0.07 0.04 0.00 | 0.02 0.00 | 3.17 3.16", "N4 | -3.18 -0.33 1.46 | -0.01 -0.03 0.00 | 0.02 0.00 | -2.39 -2.40", "N5 | -3.18 -0.33 -1.46 | -0.01 -0.03 0.00 | 0.02 0.00 | -2.39 -2.40", "N6 | 3.35 -2.95 0.00 | -0.02 0.02 0.00 | 0.00 0.00 | -2.39 -2.38"]}, "curves_in_HSE06": {"columns": "x | Q in u½Å | the cell's energy in eV above its own minimum, of B_Si–C_N(-1) | of B_Si–C_N(-2). Brackets mark a point that the curve leaves out, as one charge's electrons are changing their state there or before it, and a dash one that wasn't obtained.", "points": ["-2.12 | -2.11 | 2.593 | 5.239", "-1.55 | -1.54 | 1.395 | 3.564", "-1.01 | -1.00 | 0.596 | 2.255", "-0.48 | -0.48 | 0.138 | 1.253", "0.00 | 0.00 | 0.000 | 0.579", "0.25 | 0.25 | 0.037 | 0.328", "0.50 | 0.50 | 0.150 | 0.147", "0.75 | 0.74 | 0.339 | 0.037", "1.00 | 0.99 | 0.603 | 0.000", "1.49 | 1.48 | 1.334 | 0.143", "1.99 | 1.98 | 2.381 | 0.604", "2.51 | 2.49 | (3.635) | 1.404", "3.04 | 3.02 | – | 2.604"]}, "host_crystal": {"primitive_cell_Å": ["0.0000 0.0000 -2.9061", "3.8027 -6.5865 0.0000", "-7.6055 0.0000 0.0000"], "supercell_matrix": [[0, 2, 1], [0, 1, -1], [-4, -1, 0]], "nearest_image_Å": 13.2, "means_over_directions_in_r²SCAN": {"optical_permittivity": 4.02, "static_permittivity": 7.75, "mean_longitudinal_optical_phonon_meV": 130}, "masses_of_one_band_and_valley_in_HSE06": {"electron": {"density_of_states": 0.71, "harmonic_mean": 0.47}, "hole": {"density_of_states": 1.0, "harmonic_mean": 0.96}}}, "notes_on_the_results": {"notes_with_values_in_HSE06_unless_they_name_another_method": ["The level between the two charges' lowest states, which needs a change of site, is at 3.11 eV from the valence band's edge.", "In the search for starts this pair at -2 lay above its separated parts at every Fermi level, so there it isn't bound, and would last only while they can't move.", "When the lowest B_Si–C_N(-1) was given an electron, it relaxed to a state 0.46 eV above the lowest B_Si–C_N(-2), which lies on site 2 of N's 2 kinds (3 Si at a mean 1.74 Å in the crystal)."]}, "run_times": ["HSE06 relaxation and search for lower electronic states in our DFT code, 4 runs (168 atoms): 17 to 20 s each on one H100.", "HSE06 in our DFT code: both charges' relaxations, the points of both curves, and the searches for lower electronic states (168 atoms): 123 s on one H100.", "HSE06 relaxation of the perfect supercell, and band edges in the primitive cell, in our DFT code (168 atoms): 27 s on one H200.", "HSE06 electron–phonon couplings with the band edges in our DFT code (168 atoms): 100 s on one H100.", "DD-r²SCAN in our DFT code: both charges' relaxations, the points of both curves, and the searches for lower electronic states (168 atoms): 173 s on one H100.", "DD-r²SCAN relaxation of the perfect supercell, and band edges in the primitive cell, in our DFT code (168 atoms): 17 s on one H200.", "HISS in our DFT code: both charges' relaxations, the points of both curves, and the searches for lower electronic states (168 atoms): 171 s on one H100.", "HISS relaxation of the perfect supercell, and band edges in the primitive cell, in our DFT code (168 atoms): 37 s on one H200.", "r²SCAN in our DFT code: both charges' relaxations, the points of both curves, and the searches for lower electronic states (168 atoms): 496 s on 32 vCPUs (AMD EPYC 9755).", "r²SCAN relaxation of the perfect supercell, and band edges in the primitive cell, in our DFT code (168 atoms): 12 s on 32 vCPUs (AMD EPYC)."]}